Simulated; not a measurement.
{"formula": "Ga2Po5", "space_group": "I4/m", "property": "electric field gradients and quadrupole couplings", "method": {"name": "r²SCAN+rVV10", "program": "dft", "known_error": "In our tests on 74 crystals, 83 quadrupole couplings of various elements lay typically 10% from the measured ones, and within 25% four times in five, though small ones can be far off."}, "notes": ["The gradients are for atoms at rest. Vzz is the tensor's principal value of largest size. A coupling is the size of eQVzz/h, for the isotope's tabulated quadrupole moment Q (Stone, IAEA, INDC(NDS)-0833, 2021). A site's number counts its element's sites in the structure's order.", "Spin–orbit coupling is left out, which can move the gradients at and beside Po. In our tests it moved some heavy elements' by next to nothing, and Bi's in Bi₂Se₃ by over half.", "We haven't compared a gradient at Po1 and Po2 with measurement, so the known error doesn't cover it.", "The remaining notes are on the crystal's structure and ground state.", "Nearly all the compounds of Po from which the hull is built are copies of like elements' compounds, so a missing competing phase is likelier than usual.", "The ground state's two gaps alone don't show whether spin–orbit coupling has inverted the bands.", "Without spin–orbit coupling, the gap in r²SCAN+rVV10 of a compound of Pb, Bi or Po can be far wider than the real one, as it is in PbTe and Bi₂Te₃.", "With spin–orbit coupling a gap in r²SCAN+rVV10 is usually too narrow, unless the bands are inverted, so it needn't be nearer the real one than the gap without."], "values": {"sites": {"Ga": {"Vzz_1e21_V_per_m2": -0.38, "asymmetry": 0.0, "Vzz_axis": "along c", "isotope": "69Ga", "quadrupole_coupling_size_MHz": 1.57, "highest_NQR_line_MHz": 0.786}, "Po1": {"Vzz_1e21_V_per_m2": -216, "asymmetry": 0.0}, "Po2": {"Vzz_1e21_V_per_m2": -26.2, "asymmetry": 0.49}}}, "structure": {"cell": {"a": 8.229, "c": 7.032}, "sites": [["Ga", "4d", 0, 0.5, 0.25], ["Po", "2a", 0, 0, 0], ["Po", "8h", 0.1958, 0.3343, 0]], "relaxed_in": "r²SCAN+rVV10", "starting_structure": "a guess, made by putting other elements into another crystal's structure, with its cell estimated from like compounds, by learned potentials and a fit to DFT's volumes"}, "ground_state": {"method": "r²SCAN+rVV10", "program": "dft", "energy_above_hull_meV_per_atom": 0, "magnetic_order": "none"}, "notes_on_the_results": {"notes": ["By Löwdin's projections, Ga's p orbital along the axis of Vzz holds 0.60 electrons, and the two across it 0.64 each on average. These counts move charge from anions to cations, so they compare only between sites with like neighbours, and to about 0.03 electron. In our tests an imbalance of under 0.2 electron followed the gradient poorly."]}, "run_times": {"this_property": ["r²SCAN+rVV10 single point with electric field gradients (7 atoms, 192 k-points): 27 s on 4 vCPUs (Intel Xeon).", "r²SCAN+rVV10 single point (7 atoms, 192 k-points): 33 s on 4 vCPUs (Intel Xeon).", "Together these used 4.0 vCPU-minutes."]}}